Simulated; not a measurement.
{"formula": "Bi12TiO20", "space_group": "I23", "property": "the elastic constants, and the bulk, shear and Young's moduli", "method": {"name": "small strains, starting from the crystal as relaxed in r²SCAN+D4", "program": "our DFT code", "run_in": "r²SCAN+D4", "as_run": ["Our DFT code strained the relaxed crystal, in r²SCAN+D4."], "in_general": "The cell is strained slightly along each independent direction, its atoms are relaxed, and the elastic constants are read from the stresses, in the ground state's own method and magnetic order. The moduli are Hill's means for a dense polycrystal at 0 K. They say how a perfect crystal gives at first, and nothing of when it yields or breaks. Our DFT code, VASP or ABINIT gives the forces and stresses, and our own scripts fit the constants to them. Outside our DFT code they also relax the atoms, and they correct VASP's stress for its cutoff."}, "notes": ["Our DFT code strained the relaxed crystal, in r²SCAN+D4."], "values": {"bulk_modulus_in_GPa": 65, "shear_modulus_in_GPa": 34, "Young's_modulus_in_GPa": 87}, "structure": {"cell": {"a": 10.164}, "sites": [["Bi", "24f", 0.0152, 0.1762, 0.3192], ["Ti", "2a", 0, 0, 0], ["O", "8c", 0.1929, 0.1929, 0.1929], ["O", "8c", 0.3964, 0.3964, 0.3964], ["O", "24f", 0.0129, 0.3665, 0.7499]], "relaxed_in": "r²SCAN+D4", "starting_structure": "a calculated one from the Materials Project"}, "notes_on_the_results": {"notes": ["Elastic constants in GPa (atoms relaxed under strains of about 1%): C₁₁ = 134, C₁₂ = 30.2, C₄₄ = 25.7.", "A polycrystal, by Hill's mean: bulk modulus 64.9 GPa, shear modulus 34.2 GPa, Young's modulus 87.2 GPa, Poisson's ratio 0.28.", "A scan of these strained cells with the program dftd4 found no sharp step in D4."]}, "run_times": {"this_calculation": ["Our DFT code, r²SCAN+D4 relaxation in a fixed cell for the elastic constants, 3 runs (33 atoms, 32 k-points): from 27 s (1 step) to 3.4 min (7 steps) on 16 vCPUs, summing to 6.3 min.", "dftd4, D4 dispersion coefficients under strain (33 atoms): 1 s on 4 vCPUs (AMD EPYC).", "Together these used 1.7 vCPU-hours."]}}